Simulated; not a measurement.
{"material": "amorphous Hf₀.₆Ga₀.₄O₁.₁N₀.₄₇ on InAs", "family": "amorphous insulators on silicon, germanium and other cubic channels", "design": {"channel": "InAs", "host": "Hf", "guest": "Ga", "share": 0.4, "nitrogen": 0.3}, "what": "one periodic stack of amorphous Hf₀.₆Ga₀.₄O₁.₁N₀.₄₇ and InAs(001), with two interfaces", "formula": "Ga26Hf39In48As40N34O78", "method": "A stack is periodic, with two abrupt interfaces on InAs(001), and has no native oxide, interlayer, hydrogen or fixed charge. Both of the channel's faces end in In. The insulator has just enough extra anions to take the electrons of the faces' cut bonds. The insulator was melted and quenched between the faces by the learned potential PET-MAD, with every mass set to 25 u, under restraints that keep the channel whole, its back bonds free of anions, the anions apart and the film unpolarised. Then r²SCAN relaxed it for up to about eight steps at one k-point, with the channel's inner planes held, and lined up the two sides by the potentials at their atoms. The insulator's edges are medians over 6 cells of the glass alone, which PET-MAD quenched and r²SCAN relaxed. They are from PBE0 with 1/ε∞ of exact exchange, in one snapshot of PET-MAD's zero-point and 300 K vibrations. The channel's edges are HSE06's at r²SCAN's lattice, with the valence edge raised as spin–orbit coupling raises r²SCAN's. The code is our DFT code, but for the channel's lattice and spin–orbit shift and the glass's ε∞, which are VASP's.", "check_against_measurements": {"summary": "This method failed its check, against internal photoemission from one group on 12 channels and photoemission from seven groups on silicon. Between channels, a change in the insulator's conduction edge over the channel's valence edge was 0.68 eV off (root mean square), where 0.5 was allowed and predicting no change gives 0.70. A change of insulator was 0.69 eV off for electrons, against 0.64, and 0.87 for holes, against 0.92. Without silica, both were about twice as far off as predicting no change. Against internal photoemission, the conduction edges of insulators other than silica lay 0.5 eV too low on silicon, on average, and 0.5 eV too high on germanium. Barriers for holes were 0.7 eV too high on average, and Al₂O₃'s and HfO₂'s on silicon 0.9 to 2.3 eV too high. Nine of the alloy channels weren't compared, SiGe among them. The channel's gap, which the barrier for electrons subtracts, is unchecked, as are the density, the permittivity and the bonds.", "properties": {}}, "caveats": ["The potential feels no long-range field, and it sets where the ions near the interface end up, and so the interface's dipole. Melting eight pairs again in r²SCAN moved their mean barriers by up to 0.7 eV, and the standard errors leave that out.", "A stack has a gap if r²SCAN gives it over 0.3 eV at its one k-point. The others are averaged in, and the mean is unsound if they are the majority.", "By our own rule, a cell is partly crystallised if its cations' strongest Bragg peak is over half a perfect crystal's. Glassy ones have 0.15 to 0.4 of it, and some lie between.", "The hybrid's gaps of these glasses can miss those of real films by about 2 eV either way. Silica's is 9.9 eV against a measured 8.9 (Afanas'ev and Stesmans, 2000)."], "this_stack": {"electron_barrier_ev": 3.249, "hole_barrier_ev": 0.837, "r2scan_gap_at_one_k_point_ev": 0.961}, "mean_of_all_stacks": {"electron_barrier_ev": 2.552, "hole_barrier_ev": 1.527, "percent_with_a_gap": 90.0}, "partly_crystallised": false, "strongest_bragg_peak_of_the_cations": 0.249, "mean_atom_of_the_channel_faces": {"bonds_to_insulator_anions": 2.125, "bonds_to_insulator_cations": 0.188, "bonds_along_the_face": 0.0, "share_with_under_four_bonds": 0.0}, "largest_force_left_ev_angstrom": 0.158, "quench_ps": 13.8, "structure_from_learned_potential": {"lattice_angstrom": [[12.219, 0.0, 0.0], [0.0, 12.219, 0.0], [0.0, 0.0, 32.833]], "sites_fractional": [["In", 0.0269, 0.0269, 0.4681], ["In", 0.2702, 0.2537, 0.4742], ["In", 0.0539, 0.5282, 0.4514], ["In", 0.2405, 0.7479, 0.473], ["In", 0.4791, 0.9853, 0.4676], ["In", 0.7744, 0.2867, 0.4616], ["In", 0.4887, 0.4897, 0.4562], ["In", 0.7434, 0.7217, 0.4657], ["As", 0.1423, 0.3608, 0.4194], ["As", 0.3748, 0.1257, 0.4208], ["As", 0.1221, 0.8765, 0.4215], ["As", 0.3645, 0.632, 0.4192], ["As", 0.6263, 0.3729, 0.4143], ["As", 0.8852, 0.1348, 0.4211], ["As", 0.6238, 0.8675, 0.4239], ["As", 0.878, 0.616, 0.4156], ["In", 0.0038, 0.2518, 0.3706], ["In", 0.2475, 0.9991, 0.3735], ["In", 0.9992, 0.7544, 0.3722], ["In", 0.2535, 0.5012, 0.3708], ["In", 0.496, 0.2444, 0.3711], ["In", 0.7506, 0.9995, 0.3749], ["In", 0.4993, 0.7496, 0.3727], ["In", 0.7504, 0.5, 0.369], ["As", 0.125, 0.125, 0.3256], ["As", 0.375, 0.375, 0.3256], ["As", 0.125, 0.625, 0.3256], ["As", 0.375, 0.875, 0.3256], ["As", 0.625, 0.125, 0.3256], ["As", 0.875, 0.375, 0.3256], ["As", 0.625, 0.625, 0.3256], ["As", 0.875, 0.875, 0.3256], ["In", 0.0, 0.0, 0.2791], ["In", 0.25, 0.25, 0.2791], ["In", 0.0, 0.5, 0.2791], ["In", 0.25, 0.75, 0.2791], ["In", 0.5, 0.0, 0.2791], ["In", 0.75, 0.25, 0.2791], ["In", 0.5, 0.5, 0.2791], ["In", 0.75, 0.75, 0.2791], ["As", 0.125, 0.375, 0.2326], ["As", 0.375, 0.125, 0.2326], ["As", 0.125, 0.875, 0.2326], ["As", 0.375, 0.625, 0.2326], ["As", 0.625, 0.375, 0.2326], ["As", 0.875, 0.125, 0.2326], ["As", 0.625, 0.875, 0.2326], ["As", 0.875, 0.625, 0.2326], ["In", 0.0, 0.25, 0.1861], ["In", 0.25, 0.0, 0.1861], ["In", 0.0, 0.75, 0.1861], ["In", 0.25, 0.5, 0.1861], ["In", 0.5, 0.25, 0.1861], ["In", 0.75, 0.0, 0.1861], ["In", 0.5, 0.75, 0.1861], ["In", 0.75, 0.5, 0.1861], ["As", 0.125, 0.125, 0.1396], ["As", 0.375, 0.375, 0.1396], ["As", 0.125, 0.625, 0.1396], ["As", 0.375, 0.875, 0.1396], ["As", 0.625, 0.125, 0.1396], ["As", 0.875, 0.375, 0.1396], ["As", 0.625, 0.625, 0.1396], ["As", 0.875, 0.875, 0.1396], ["In", 0.9997, 0.0031, 0.0945], ["In", 0.2455, 0.258, 0.093], ["In", 0.9971, 0.5022, 0.0908], ["In", 0.256, 0.7439, 0.0942], ["In", 0.4928, 0.007, 0.0951], ["In", 0.7546, 0.2525, 0.0929], ["In", 0.4978, 0.4975, 0.0925], ["In", 0.7543, 0.747, 0.0947], ["As", 0.1189, 0.3721, 0.0413], ["As", 0.3892, 0.1497, 0.048], ["As", 0.1511, 0.8964, 0.0517], ["As", 0.3575, 0.6074, 0.0434], ["As", 0.6397, 0.3891, 0.0457], ["As", 0.8891, 0.1319, 0.0446], ["As", 0.6187, 0.873, 0.0542], ["As", 0.8919, 0.6508, 0.0437], ["In", 0.0329, 0.2221, 0.9905], ["In", 0.2613, 0.032, 0.0037], ["In", 0.0368, 0.7869, 0.0014], ["In", 0.2072, 0.5148, 0.99], ["In", 0.554, 0.2339, 0.0024], ["In", 0.74, 0.0084, 0.0133], ["In", 0.4956, 0.7412, 0.0118], ["In", 0.7438, 0.5436, 0.0024], ["Ga", 0.6494, 0.8921, 0.6513], ["O", 0.6329, 0.6666, 0.983], ["O", 0.774, 0.4734, 0.9482], ["O", 0.3726, 0.4277, 0.6625], ["Ga", 0.9141, 0.9224, 0.9213], ["N", 0.995, 0.8024, 0.7767], ["O", 0.1551, 0.0963, 0.5064], ["N", 0.6367, 0.5152, 0.6588], ["O", 0.8995, 0.1213, 0.6037], ["O", 0.1425, 0.1033, 0.9648], ["O", 0.7689, 0.7483, 0.8065], ["O", 0.3135, 0.9582, 0.573], ["Hf", 0.9887, 0.8829, 0.831], ["N", 0.8426, 0.1424, 0.7342], ["O", 0.9286, 0.2389, 0.6617], ["O", 0.9387, 0.8214, 0.59], ["O", 0.9511, 0.9888, 0.5244], ["Hf", 0.5572, 0.1168, 0.6329], ["Ga", 0.9791, 0.6652, 0.5204], ["O", 0.1675, 0.358, 0.79], ["N", 0.6082, 0.5535, 0.7362], ["Ga", 0.4579, 0.261, 0.7861], ["Ga", 0.2551, 0.7667, 0.8553], ["Ga", 0.2459, 0.9822, 0.5228], ["N", 0.2032, 0.4508, 0.9299], ["O", 0.5777, 0.1828, 0.8103], ["O", 0.2694, 0.2497, 0.5389], ["Hf", 0.2601, 0.5103, 0.704], ["Ga", 0.1304, 0.7507, 0.7644], ["O", 0.1486, 0.4911, 0.649], ["Ga", 0.5443, 0.0428, 0.8322], ["O", 0.2168, 0.6346, 0.5897], ["Hf", 0.3537, 0.5561, 0.6204], ["Ga", 0.752, 0.9022, 0.786], ["Hf", 0.1183, 0.229, 0.5627], ["N", 0.686, 0.6594, 0.8894], ["Ga", 0.612, 0.7292, 0.9329], ["O", 0.1199, 0.657, 0.9733], ["O", 0.2763, 0.4297, 0.5853], ["Hf", 0.6931, 0.3312, 0.815], ["O", 0.0978, 0.3865, 0.5345], ["O", 0.76, 0.1597, 0.9052], ["Hf", 0.0749, 0.6994, 0.9136], ["N", 0.3179, 0.203, 0.8017], ["Ga", 0.8958, 0.7893, 0.7334], ["Hf", 0.4321, 0.8957, 0.9066], ["Hf", 0.7645, 0.7678, 0.5694], ["Hf", 0.6731, 0.6537, 0.6889], ["N", 0.2291, 0.8144, 0.7249], ["O", 0.9761, 0.5514, 0.5606], ["O", 0.7702, 0.4858, 0.8179], ["O", 0.0332, 0.3574, 0.602], ["N", 0.7515, 0.775, 0.637], ["Ga", 0.3055, 0.5267, 0.8973], ["N", 0.5577, 0.6322, 0.8127], ["O", 0.5391, 0.2636, 0.6633], ["O", 0.6187, 0.8728, 0.9109], ["O", 0.7097, 0.3446, 0.7517], ["Hf", 0.8579, 0.3014, 0.7192], ["O", 0.2668, 0.8975, 0.8887], ["Ga", 0.3323, 0.7045, 0.7489], ["O", 0.7532, 0.18, 0.5105], ["Hf", 0.144, 0.0093, 0.9095], ["O", 0.5272, 0.3921, 0.8015], ["O", 0.8986, 0.385, 0.8752], ["Ga", 0.2548, 0.9804, 0.7183], ["Hf", 0.668, 0.0377, 0.9255], ["N", 0.9962, 0.7466, 0.6814], ["O", 0.3622, 0.7093, 0.5232], ["N", 0.3436, 0.5392, 0.7579], ["O", 0.4579, 0.7812, 0.7544], ["O", 0.3026, 0.1438, 0.7149], ["O", 0.4637, 0.7827, 0.9503], ["O", 0.0925, 0.7728, 0.8598], ["N", 0.1437, 0.9866, 0.6755], ["O", 0.4232, 0.7716, 0.8648], ["O", 0.3998, 0.2908, 0.8772], ["O", 0.1969, 0.0371, 0.7673], ["N", 0.1108, 0.6379, 0.4947], ["Hf", 0.7953, 0.2473, 0.624], ["Hf", 0.4021, 0.1558, 0.9156], ["O", 0.9821, 0.2969, 0.9372], ["N", 0.515, 0.0583, 0.8913], ["Ga", 0.4907, 0.5294, 0.7757], ["O", 0.1514, 0.2024, 0.6256], ["O", 0.9625, 0.2242, 0.5373], ["N", 0.1201, 0.5804, 0.7414], ["O", 0.5446, 0.9514, 0.6104], ["O", 0.5974, 0.5946, 0.4911], ["Hf", 0.9261, 0.3869, 0.5463], ["O", 0.5613, 0.7786, 0.6771], ["N", 0.3365, 0.6423, 0.677], ["Hf", 0.0522, 0.4259, 0.9019], ["O", 0.6025, 0.3675, 0.5207], ["O", 0.2189, 0.3412, 0.7053], ["Hf", 0.5076, 0.6671, 0.5489], ["Ga", 0.033, 0.917, 0.5648], ["O", 0.0917, 0.2875, 0.8658], ["Ga", 0.5145, 0.3735, 0.9013], ["O", 0.0683, 0.4913, 0.8394], ["Hf", 0.6017, 0.204, 0.539], ["O", 0.982, 0.0662, 0.9036], ["Hf", 0.901, 0.2104, 0.8881], ["N", 0.8245, 0.6384, 0.7277], ["O", 0.6064, 0.8004, 0.5454], ["Ga", 0.5929, 0.9518, 0.5568], ["Hf", 0.4009, 0.3691, 0.5517], ["O", 0.0995, 0.027, 0.5954], ["O", 0.3811, 0.1364, 0.6377], ["O", 0.8207, 0.4286, 0.5001], ["O", 0.4654, 0.3082, 0.7315], ["Hf", 0.0203, 0.0873, 0.6533], ["N", 0.6437, 0.4146, 0.8746], ["O", 0.2922, 0.4643, 0.8448], ["O", 0.458, 0.5208, 0.9022], ["Ga", 0.8973, 0.8253, 0.6461], ["Hf", 0.7233, 0.6048, 0.7816], ["N", 0.4119, 0.9625, 0.8194], ["N", 0.0496, 0.862, 0.9405], ["O", 0.0755, 0.1944, 0.7033], ["O", 0.1519, 0.8547, 0.5369], ["Hf", 0.1785, 0.2117, 0.7513], ["O", 0.3863, 0.3852, 0.4906], ["N", 0.4788, 0.5105, 0.5785], ["O", 0.9666, 0.5741, 0.909], ["O", 0.3267, 0.9102, 0.4845], ["O", 0.2365, 0.662, 0.897], ["Ga", 0.1336, 0.8263, 0.6776], ["Hf", 0.6063, 0.3894, 0.7031], ["Ga", 0.787, 0.0222, 0.7052], ["O", 0.4839, 0.2805, 0.9462], ["N", 0.8463, 0.7312, 0.5166], ["Hf", 0.2647, 0.0168, 0.6297], ["N", 0.8726, 0.8449, 0.8756], ["O", 0.4781, 0.2476, 0.5758], ["N", 0.6811, 0.157, 0.5903], ["O", 0.0392, 0.194, 0.7888], ["N", 0.2436, 0.7044, 0.8028], ["N", 0.6165, 0.0899, 0.9789], ["O", 0.3464, 0.0157, 0.9464], ["Hf", 0.282, 0.78, 0.5738], ["Hf", 0.3748, 0.2616, 0.6809], ["Hf", 0.195, 0.5347, 0.7989], ["O", 0.7499, 0.9419, 0.5618], ["Hf", 0.8338, 0.0833, 0.5509], ["O", 0.7397, 0.3195, 0.6756], ["Hf", 0.2524, 0.3006, 0.8461], ["O", 0.7993, 0.9579, 0.9547], ["Hf", 0.9773, 0.5805, 0.7083], ["Ga", 0.6881, 0.4948, 0.5225], ["O", 0.9066, 0.972, 0.6662], ["Hf", 0.1238, 0.4966, 0.5843], ["Ga", 0.8935, 0.1297, 0.7872], ["N", 0.6893, 0.6012, 0.5657], ["Hf", 0.9933, 0.3482, 0.8129], ["O", 0.8727, 0.9894, 0.8069], ["Hf", 0.4987, 0.8098, 0.8106], ["Hf", 0.4017, 0.7873, 0.6614], ["O", 0.2346, 0.8301, 0.6308], ["O", 0.9575, 0.4331, 0.6844], ["N", 0.8451, 0.2386, 0.8261], ["N", 0.5406, 0.0546, 0.5204], ["Hf", 0.2699, 0.0433, 0.8214], ["N", 0.6632, 0.0377, 0.671], ["O", 0.9355, 0.3972, 0.7608], ["N", 0.4253, 0.7231, 0.6024], ["O", 0.8058, 0.3681, 0.586], ["Ga", 0.6205, 0.5193, 0.6051], ["Hf", 0.0801, 0.3324, 0.663], ["O", 0.3643, 0.9463, 0.6753], ["Ga", 0.5718, 0.5662, 0.8634], ["O", 0.1148, 0.9906, 0.8464], ["Hf", 0.7889, 0.5054, 0.8925], ["Ga", 0.7321, 0.7983, 0.8618], ["N", 0.637, 0.9109, 0.8241], ["N", 0.7738, 0.8827, 0.7308], ["O", 0.2575, 0.1305, 0.881]]}, "structure_after_r2scan": {"lattice_angstrom": [[12.219, 0.0, 0.0], [0.0, 12.219, 0.0], [0.0, 0.0, 32.833]], "sites_fractional": [["In", 0.0168, 0.0191, 0.471], ["In", 0.2742, 0.2712, 0.4632], ["In", 0.0451, 0.4989, 0.4679], ["In", 0.2187, 0.74, 0.4811], ["In", 0.4687, 0.9726, 0.4672], ["In", 0.7643, 0.2784, 0.4634], ["In", 0.489, 0.4958, 0.4489], ["In", 0.7353, 0.7022, 0.4636], ["As", 0.1357, 0.3716, 0.4152], ["As", 0.3726, 0.1193, 0.4193], ["As", 0.1137, 0.8681, 0.424], ["As", 0.357, 0.6415, 0.4198], ["As", 0.6242, 0.3651, 0.4124], ["As", 0.8827, 0.1329, 0.4223], ["As", 0.6227, 0.8623, 0.4244], ["As", 0.8837, 0.6004, 0.4191], ["In", 0.0005, 0.2497, 0.3713], ["In", 0.2409, 0.9919, 0.375], ["In", 0.9922, 0.7452, 0.3744], ["In", 0.2551, 0.5067, 0.371], ["In", 0.4924, 0.2395, 0.3705], ["In", 0.7473, 0.9963, 0.3763], ["In", 0.498, 0.7501, 0.3732], ["In", 0.7504, 0.498, 0.3705], ["As", 0.125, 0.125, 0.3256], ["As", 0.375, 0.375, 0.3256], ["As", 0.125, 0.625, 0.3256], ["As", 0.375, 0.875, 0.3256], ["As", 0.625, 0.125, 0.3256], ["As", 0.875, 0.375, 0.3256], ["As", 0.625, 0.625, 0.3256], ["As", 0.875, 0.875, 0.3256], ["In", 0.0, 0.0, 0.2791], ["In", 0.25, 0.25, 0.2791], ["In", 0.0, 0.5, 0.2791], ["In", 0.25, 0.75, 0.2791], ["In", 0.5, 0.0, 0.2791], ["In", 0.75, 0.25, 0.2791], ["In", 0.5, 0.5, 0.2791], ["In", 0.75, 0.75, 0.2791], ["As", 0.125, 0.375, 0.2326], ["As", 0.375, 0.125, 0.2326], ["As", 0.125, 0.875, 0.2326], ["As", 0.375, 0.625, 0.2326], ["As", 0.625, 0.375, 0.2326], ["As", 0.875, 0.125, 0.2326], ["As", 0.625, 0.875, 0.2326], ["As", 0.875, 0.625, 0.2326], ["In", 0.0, 0.25, 0.1861], ["In", 0.25, 0.0, 0.1861], ["In", 0.0, 0.75, 0.1861], ["In", 0.25, 0.5, 0.1861], ["In", 0.5, 0.25, 0.1861], ["In", 0.75, 0.0, 0.1861], ["In", 0.5, 0.75, 0.1861], ["In", 0.75, 0.5, 0.1861], ["As", 0.125, 0.125, 0.1396], ["As", 0.375, 0.375, 0.1396], ["As", 0.125, 0.625, 0.1396], ["As", 0.375, 0.875, 0.1396], ["As", 0.625, 0.125, 0.1396], ["As", 0.875, 0.375, 0.1396], ["As", 0.625, 0.625, 0.1396], ["As", 0.875, 0.875, 0.1396], ["In", 0.999, 0.0033, 0.0937], ["In", 0.2443, 0.2582, 0.0923], ["In", 0.9954, 0.5025, 0.09], ["In", 0.2557, 0.7431, 0.0935], ["In", 0.4928, 0.0066, 0.0942], ["In", 0.7543, 0.252, 0.092], ["In", 0.4967, 0.4975, 0.0919], ["In", 0.7528, 0.7479, 0.0938], ["As", 0.111, 0.366, 0.0408], ["As", 0.3854, 0.1477, 0.0474], ["As", 0.1484, 0.8936, 0.051], ["As", 0.3498, 0.6001, 0.0433], ["As", 0.6361, 0.3862, 0.0452], ["As", 0.8854, 0.1286, 0.0433], ["As", 0.6145, 0.8701, 0.0527], ["As", 0.8887, 0.6496, 0.0425], ["In", 0.027, 0.2159, 0.9875], ["In", 0.2558, 0.0295, 0.0028], ["In", 0.0327, 0.7855, 0.0002], ["In", 0.1944, 0.5087, 0.9885], ["In", 0.5474, 0.2325, 0.0008], ["In", 0.7342, 0.0062, 0.0113], ["In", 0.4902, 0.733, 0.0125], ["In", 0.7405, 0.5394, 0.0016], ["Ga", 0.6454, 0.8724, 0.6499], ["O", 0.6276, 0.6609, 0.9838], ["O", 0.7692, 0.4671, 0.9481], ["O", 0.377, 0.4138, 0.6612], ["Ga", 0.9029, 0.9152, 0.92], ["N", 0.9851, 0.7897, 0.777], ["O", 0.1369, 0.0825, 0.5134], ["N", 0.6445, 0.4936, 0.6584], ["O", 0.8682, 0.0952, 0.6051], ["O", 0.1374, 0.0976, 0.9631], ["O", 0.7605, 0.7359, 0.8059], ["O", 0.3002, 0.9537, 0.575], ["Hf", 0.977, 0.8749, 0.8297], ["N", 0.8482, 0.1206, 0.7274], ["O", 0.9324, 0.2315, 0.6504], ["O", 0.9408, 0.7816, 0.5838], ["O", 0.9336, 0.9749, 0.5244], ["Hf", 0.5457, 0.0917, 0.634], ["Ga", 0.9589, 0.667, 0.5326], ["O", 0.1578, 0.3528, 0.7885], ["N", 0.6003, 0.5368, 0.7357], ["Ga", 0.4508, 0.2513, 0.7861], ["Ga", 0.2474, 0.7619, 0.8557], ["Ga", 0.2395, 0.9752, 0.5244], ["N", 0.1883, 0.4421, 0.9291], ["O", 0.5684, 0.1708, 0.811], ["O", 0.2545, 0.26, 0.5257], ["Hf", 0.2512, 0.4967, 0.706], ["Ga", 0.124, 0.7465, 0.7652], ["O", 0.1739, 0.4716, 0.644], ["Ga", 0.5318, 0.0288, 0.8306], ["O", 0.1921, 0.6348, 0.5922], ["Hf", 0.3302, 0.5376, 0.6223], ["Ga", 0.7406, 0.8861, 0.7845], ["Hf", 0.1131, 0.2247, 0.5537], ["N", 0.6734, 0.6529, 0.8894], ["Ga", 0.6037, 0.7228, 0.9333], ["O", 0.112, 0.6527, 0.9729], ["O", 0.264, 0.436, 0.5719], ["Hf", 0.6811, 0.3189, 0.8158], ["O", 0.0633, 0.389, 0.5193], ["O", 0.7505, 0.15, 0.9008], ["Hf", 0.0649, 0.6944, 0.9128], ["N", 0.3078, 0.1981, 0.8006], ["Ga", 0.8901, 0.7713, 0.7317], ["Hf", 0.4242, 0.8863, 0.9091], ["Hf", 0.7413, 0.751, 0.5672], ["Hf", 0.6661, 0.6332, 0.6888], ["N", 0.2213, 0.8099, 0.7255], ["O", 0.9473, 0.5361, 0.5648], ["O", 0.763, 0.4768, 0.8192], ["O", 0.0475, 0.3563, 0.5919], ["N", 0.7465, 0.7586, 0.6334], ["Ga", 0.2925, 0.5192, 0.8976], ["N", 0.5466, 0.6235, 0.812], ["O", 0.5516, 0.2441, 0.6627], ["O", 0.6057, 0.8681, 0.9138], ["O", 0.6979, 0.3324, 0.7573], ["Hf", 0.9019, 0.272, 0.7134], ["O", 0.2575, 0.8914, 0.8899], ["Ga", 0.3227, 0.6909, 0.7463], ["O", 0.7332, 0.1688, 0.5098], ["Hf", 0.1327, 0.0023, 0.9073], ["O", 0.513, 0.3823, 0.8041], ["O", 0.8854, 0.3779, 0.8744], ["Ga", 0.2483, 0.9755, 0.719], ["Hf", 0.6577, 0.033, 0.9238], ["N", 0.9885, 0.7323, 0.6832], ["O", 0.3448, 0.7019, 0.5261], ["N", 0.3352, 0.5262, 0.7593], ["O", 0.4494, 0.7675, 0.7507], ["O", 0.2969, 0.1364, 0.7143], ["O", 0.4534, 0.77, 0.9517], ["O", 0.0838, 0.7692, 0.8596], ["N", 0.1336, 0.9849, 0.6778], ["O", 0.4151, 0.7709, 0.8647], ["O", 0.3861, 0.2836, 0.8773], ["O", 0.1818, 0.0377, 0.7664], ["N", 0.0984, 0.6207, 0.5101], ["Hf", 0.7715, 0.2213, 0.6291], ["Hf", 0.3907, 0.1473, 0.9146], ["O", 0.9732, 0.2889, 0.9349], ["N", 0.5018, 0.0478, 0.8899], ["Ga", 0.4834, 0.516, 0.7755], ["O", 0.1508, 0.1833, 0.6157], ["O", 0.949, 0.2124, 0.5394], ["N", 0.1175, 0.5704, 0.7415], ["O", 0.5344, 0.9306, 0.6105], ["O", 0.6087, 0.5825, 0.4825], ["Hf", 0.9039, 0.374, 0.5519], ["O", 0.5554, 0.76, 0.6746], ["N", 0.3268, 0.6297, 0.6796], ["Hf", 0.0386, 0.4207, 0.8994], ["O", 0.5788, 0.3611, 0.5215], ["O", 0.2228, 0.3273, 0.7024], ["Hf", 0.4847, 0.6589, 0.5545], ["Ga", 0.0181, 0.8997, 0.5628], ["O", 0.0751, 0.2793, 0.8611], ["Ga", 0.4997, 0.3678, 0.9008], ["O", 0.0554, 0.4857, 0.8377], ["Hf", 0.5807, 0.1911, 0.5392], ["O", 0.9717, 0.0586, 0.9021], ["Hf", 0.893, 0.203, 0.8853], ["N", 0.8133, 0.6228, 0.7278], ["O", 0.5863, 0.7869, 0.544], ["Ga", 0.5775, 0.9379, 0.5564], ["Hf", 0.3977, 0.3714, 0.5443], ["O", 0.0758, 0.994, 0.5999], ["O", 0.3759, 0.1287, 0.6382], ["O", 0.804, 0.4137, 0.5034], ["O", 0.47, 0.2929, 0.7313], ["Hf", 0.0032, 0.0676, 0.65], ["N", 0.6304, 0.4096, 0.8758], ["O", 0.2787, 0.4559, 0.8456], ["O", 0.4442, 0.5145, 0.9024], ["Ga", 0.8938, 0.796, 0.6435], ["Hf", 0.7137, 0.5926, 0.7817], ["N", 0.3993, 0.9554, 0.8129], ["N", 0.0392, 0.8566, 0.9399], ["O", 0.0625, 0.205, 0.6998], ["O", 0.1446, 0.8467, 0.5353], ["Hf", 0.1729, 0.2099, 0.7485], ["O", 0.3805, 0.3991, 0.4827], ["N", 0.4636, 0.4993, 0.5807], ["O", 0.9599, 0.5685, 0.9083], ["O", 0.3142, 0.9063, 0.4838], ["O", 0.226, 0.6554, 0.8969], ["Ga", 0.1201, 0.822, 0.6799], ["Hf", 0.6165, 0.371, 0.7052], ["Ga", 0.7837, 0.9983, 0.7031], ["O", 0.4712, 0.2725, 0.9456], ["N", 0.8284, 0.722, 0.5157], ["Hf", 0.2529, 0.0124, 0.6314], ["N", 0.8607, 0.8372, 0.8745], ["O", 0.4478, 0.2383, 0.5691], ["N", 0.6579, 0.1404, 0.5892], ["O", 0.0166, 0.2037, 0.7775], ["N", 0.2394, 0.6997, 0.8031], ["N", 0.6121, 0.0899, 0.9775], ["O", 0.3447, 0.0086, 0.948], ["Hf", 0.2645, 0.7741, 0.5784], ["Hf", 0.3809, 0.2531, 0.681], ["Hf", 0.188, 0.5308, 0.7993], ["O", 0.7341, 0.9274, 0.5595], ["Hf", 0.8139, 0.0704, 0.5505], ["O", 0.7591, 0.3054, 0.6824], ["Hf", 0.2402, 0.2936, 0.845], ["O", 0.7897, 0.9537, 0.9534], ["Hf", 0.9658, 0.5462, 0.7156], ["Ga", 0.6706, 0.4854, 0.5214], ["O", 0.9, 0.9464, 0.6626], ["Hf", 0.1167, 0.505, 0.5678], ["Ga", 0.8781, 0.1191, 0.7835], ["N", 0.6661, 0.5888, 0.5648], ["Hf", 0.9791, 0.3476, 0.8096], ["O", 0.8594, 0.98, 0.805], ["Hf", 0.4834, 0.7996, 0.8079], ["Hf", 0.3923, 0.7769, 0.6649], ["O", 0.2262, 0.8256, 0.6343], ["O", 0.9787, 0.4219, 0.6784], ["N", 0.8403, 0.2309, 0.8231], ["N", 0.5236, 0.0408, 0.5205], ["Hf", 0.2605, 0.0379, 0.8193], ["N", 0.6618, 0.02, 0.669], ["O", 0.9322, 0.4086, 0.7546], ["N", 0.407, 0.7113, 0.6052], ["O", 0.7857, 0.3407, 0.5905], ["Ga", 0.6059, 0.5018, 0.606], ["Hf", 0.0942, 0.3236, 0.6523], ["O", 0.3587, 0.9408, 0.6759], ["Ga", 0.5587, 0.5611, 0.8636], ["O", 0.1049, 0.9838, 0.8447], ["Hf", 0.7737, 0.4965, 0.8914], ["Ga", 0.7212, 0.787, 0.8601], ["N", 0.624, 0.8958, 0.823], ["N", 0.7651, 0.8634, 0.7297], ["O", 0.2466, 0.1226, 0.8801]]}, "definitions": "The barrier for holes is the channel's valence edge less the insulator's, and that for electrons is the insulator's conduction edge less the channel's. By our own rule, the glass's valence edge passes over one filled level for every 20 anions, which in oxides usually puts it 0.2 to 0.7 eV under the highest, and with nitrogen can put it further. Its conduction edge passes over up to as many empty levels that are spread over fewer than ten atoms.", "run_times": ["r²SCAN and HSE06 on the channel's crystal in our DFT code (8 atoms): 52 s on 16 vCPUs (AMD EPYC).", "melt, quench and vibrations of the glass with PET-MAD, 6 runs (110 atoms): 937 to 1,235 s each on 4 vCPUs (Intel Xeon).", "r²SCAN relaxation of the glass in our DFT code, 6 runs (110 atoms): 159 to 661 s each on 16 vCPUs (AMD EPYC, Intel Xeon).", "levels of the glass in our DFT code, once with HSE06 and twice with dielectric-dependent PBE0, 6 runs (110 atoms): 504 to 989 s each on 16 vCPUs (AMD EPYC, Intel Xeon).", "melt and quench of the insulator on the channel with PET-MAD, 10 runs (265 atoms): 1,214 to 2,891 s each on 16 vCPUs (AMD EPYC).", "r²SCAN relaxation of the stack in our DFT code, 10 runs (265 atoms): 368 to 1,745 s each on 16 vCPUs (AMD EPYC, Intel Xeon)."]}